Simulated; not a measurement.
{"material": "amorphous Si₅₀B₂₂Li₁₈Al₁₀ oxide", "nominal_atomic_percent": {"Al": 3.89, "B": 8.56, "Li": 7.0, "O": 61.09, "Si": 19.46}, "how_its_cells_were_made": "The learned potential PET-MAD-S 1.6 cooled 6 melts of about 103 atoms (starting temperature 4100 to 4500 K) at 110 to 120 K/ps, with its pressure corrected to DFT's, to 45% of their starting temperature, and then to 300 K in a few ps. VASP, in r²SCAN+rVV10 without spin, then relaxed each glass's atoms and volume at 0 K. Springs kept the hot anions from pairing. So fast a quench leaves more disorder than a real glass has, and the composition may really crystallise or unmix.", "caution": "Some of these results are doubtful; see the notes after them.", "cells": 6, "density": {"method": "The volume that VASP's r²SCAN+rVV10 gave after the learned potential's quench.", "known_error": "It was 4% from the measured density (root mean square) in 45 oxide glasses and dense films.", "g_per_cm3": 2.18}, "thermal_conductivity": {"method": "Calculated by the harmonic theory of Allen and Feldman, in r²SCAN+rVV10 without spin, by our plane-wave PAW DFT code. That relaxed each cell's atoms again at its volume, to 0.003 eV/Å, and found its force constants by perturbation theory, at 500 eV and Γ. They were interpolated to 4×4×4 wavevectors, with the long-ranged forces of the Born charges. A mode's diffusivity sums its couplings to the others by the heat flux, and we gave that sum's delta function a Gaussian's standard deviation of 1.5 meV, which is four spacings of the lower half of the modes. The modes have Bose–Einstein statistics, and the structure is frozen at every temperature. Anharmonicity, the long free paths of sound waves, any electrons' heat and a film's interfaces are left out.", "known_error": "It usually reads low, and it failed its check on films. For about 55 bulk oxide glasses at room temperature, it gave a median 0.8 of the measured value, and 0.65 to 1.1 for eight in ten. About a quarter of those were measured as diffusivities, which we multiplied by our own heat capacities. For 19 oxide and nitride films the median was 0.8 too, but that range was 0.5 to 1.6, and it predicted the changes between one laboratory's films no better than assuming none. In–Zn and In–Ga–Zn oxides read 0.45 to 0.75, and no oxide of Hf or Zr could be checked. Other temperatures are nearly unchecked, and the cold values can be much lower still, as Si₃N₄'s was at 100 K.", "numerical_tests": "In tests on three to fourteen oxide cells each, other k-points, a higher cutoff or HSE06 moved the value at 300 K by under 2%. Twice the atoms moved Al₂O₃'s by 2%, and SiO₂'s by −1 ± 8%. VASP's force constants, with our own sum, agreed within 3% in two cells.", "cautions": ["Some of these results are doubtful; see the notes after them."], "at_300_k_w_per_m_k": 0.838, "its_standard_error_over_the_cells": 0.04, "by_cell_at_300_k_w_per_m_k": {"1": 0.837, "2": 0.909, "3": 0.908, "4": 0.903, "5": 0.695, "6": 0.777}, "thermal_diffusivity_at_300_k_mm2_per_s": 0.458, "by_temperature_w_per_m_k": {"100 K": 0.414, "150 K": 0.577, "200 K": 0.692, "250 K": 0.775, "300 K": 0.838, "400 K": 0.924, "500 K": 0.977, "600 K": 1.01}, "notes_on_the_results": {"cautions": ["In cell 2, some interpolated modes away from Γ are imaginary, and are left out.", "Cell 5: It had an imaginary mode of 11.4 cm⁻¹ at Γ, and was pushed along that and relaxed again."]}}, "minimum_thermal_conductivity": {"method": "Cahill and Pohl's formula, for comparison, with the speeds of sound from Voigt's averages of VASP's r²SCAN+rVV10 elastic constants. For those a learned potential proposed how the ions follow a strain.", "known_error": "For about 75 oxides and nitrides, the value at 300 K was a median 1.0 times the measured one, and 0.7 to 1.6 for eight in ten. Such cells' Young's moduli average about a fifth under the measured ones, so the speeds are probably a tenth low.", "longitudinal_and_transverse_speeds_km_per_s": [5.48, 3.16], "at_300_k_w_per_m_k": 1.0, "at_high_temperature_w_per_m_k": 1.2}, "thermodynamics": {"method": "Our harmonic sums over the same r²SCAN+rVV10 modes of our DFT code, at constant volume.", "known_error": "They weren't checked against measurements. They leave out anharmonicity, expansion, the glass transition and the configurational entropy.", "heat_capacity_j_per_g_k": {"100 K": 0.302, "150 K": 0.471, "200 K": 0.615, "250 K": 0.736, "300 K": 0.837, "400 K": 0.991, "500 K": 1.1, "600 K": 1.17}, "vibrational_entropy_at_300_k_j_per_k_and_mole_of_atoms": 14.3, "zero_point_energy_mev_per_atom": 105.0}, "vibrations": {"method": "Our sums over the same harmonic r²SCAN+rVV10 modes and Allen–Feldman diffusivities of our DFT code, with the cells pooled. A participation ratio is 1 where all atoms share a mode's energy equally.", "known_error": "They weren't checked against measurements. In four cells of various glasses, VASP's wavenumbers agreed within about 5 cm⁻¹ (root mean square). So small a cell describes the lowest band poorly, and overstates a localised mode's participation ratio.", "columns": ["per cent of the modes", "their mean diffusivity in mm²/s", "per cent of the conductivity at 300 K", "their mean participation ratio at Γ", "per cent of the infrared intensity at Γ, by the Born charges of every cell"], "by_wavenumber_per_cm": {"0 to 100": [6.3, 0.806, 18.5, 0.44, 0.2], "100 to 200": [11.7, 0.641, 26.4, 0.43, 0.7], "200 to 300": [12.0, 0.511, 20.1, 0.41, 1.8], "300 to 400": [12.1, 0.419, 14.9, 0.41, 3.9], "400 to 500": [10.7, 0.326, 8.9, 0.42, 8.1], "500 to 600": [7.3, 0.258, 4.0, 0.32, 5.1], "600 to 700": [6.8, 0.253, 3.0, 0.28, 4.1], "700 to 800": [6.2, 0.235, 2.0, 0.28, 4.7], "800 to 900": [4.7, 0.112, 0.6, 0.17, 6.0], "900 to 1000": [4.3, 0.09, 0.3, 0.12, 10.6], "1000 to 1100": [6.4, 0.169, 0.6, 0.15, 23.2], "1100 to 1200": [5.8, 0.21, 0.6, 0.15, 11.8], "1200 to 1300": [1.7, 0.142, 0.1, 0.07, 4.1], "1300 to 1400": [1.8, 0.127, 0.1, 0.06, 7.6], "1400 to 1500": [1.6, 0.188, 0.1, 0.05, 5.7], "1500 to 1600": [0.4, 0.065, 0.0, 0.03, 1.6], "2000 to 2100": [0.2, 0.024, 0.0, 0.02, 0.8]}}, "dielectric_response": {"method": "Perturbation theory in r²SCAN+rVV10 by our DFT code, on a shifted 2×2×2 mesh, with the ions' part from the harmonic modes at Γ. One soft mode can dominate that part in a cell, so these are medians over every cell.", "known_error": "These weren't themselves checked against measurements. In 356 oxide cells both constants were a median 2% above those of a method in VASP, whose static constant erred by about 25% against measured oxides. That one was 1.6 to 1.8 times too high for five of nine films with much La or Zr, and only 0.4 to 0.6 of the four highest measured constants, those of Nb₂O₅, SrTa₂O₆, LaLuO₃ and a bismuth borate.", "electronic_dielectric_constant": 2.21, "static_dielectric_constant": 4.83, "mean_born_charges_e": {"Al": 2.67, "B": 2.19, "Li": 1.06, "O": -1.61, "Si": 3.16}}, "notes_on_the_results": {"caution": ["In these cells, as last relaxed in r²SCAN+rVV10 by our DFT code, boron has only two neighbours within 2 Å at 3 of 53 sites. The learned potential's fast quench often leaves such atoms, which a real glass needn't have. In r²SCAN+rVV10, cells with them typically have a harmonic mode at 1,800 to 2,100 cm⁻¹, which cells without them lack."]}, "run_times": ["r²SCAN+rVV10 relaxation, perturbation theory with a field and Allen–Feldman sums in our DFT code, 6 runs (102 to 103 atoms): 356 to 799 s each on 16 vCPUs (AMD EPYC, Intel Xeon)."]}